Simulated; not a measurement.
{"formula": "RbLiBrCl", "space_group": "Cmcm", "property": "effective masses", "method": {"name": "r²SCAN+rVV10 without spin–orbit coupling or phonons, as the bare bands' conductivity masses, averaged over each edge's carriers at 300 K", "program": "The DFT code and BoltzTraP2 26.3.1", "known_error": "In our tests against HSE06 with spin–orbit coupling, r²SCAN's mean masses were 8% off for the electrons of 12 semiconductors and 13% off for the holes of nine, which were mostly too light."}, "notes": ["A carrier's mass is the harmonic mean over directions.", "The distance to the next band is the least at one k-point, among the states within 0.1 eV of the edge.", "The remaining notes are on the crystal's structure and ground state.", "The gap of a halide in r²SCAN+rVV10 is typically 25 to 35% too narrow, by our tests."], "structure": {"cell": {"a": 4.321, "b": 14.536, "c": 7.139}, "sites": [["Rb", "4c", 0, 0.3779, 0.25], ["Li", "4c", 0, 0.1022, 0.25], ["Br", "4c", 0, 0.6936, 0.25], ["Cl", "4a", 0, 0, 0]], "relaxed_in": "r²SCAN+rVV10", "starting_structure": "a calculated one, made by putting other elements into a structure from the Materials Project or the Crystallography Open Database and relaxing it with the learned potential PET-OMat"}, "values": {"electron_mass_mₑ": 0.4, "electron_masses_by_direction_mₑ": {"along a": 0.4, "along c": 0.4, "along b": 0.42}, "electron_density_of_states_mass_mₑ": 0.4, "effective_density_of_conduction_states_at_300_K_per_cm3": 6.3e+18, "conduction_bottom_at": "Γ", "distance_to_the_next_conduction_band_eV": 1.47, "hole_mass_mₑ": 2.2, "hole_masses_by_direction_mₑ": {"along c": 1.2, "along b": 3.4, "along a": 4.7}, "hole_density_of_states_mass_mₑ": 2.2, "effective_density_of_valence_states_at_300_K_per_cm3": 8.4e+19, "valence_top_at": "Γ", "distance_to_the_next_valence_band_eV": 0.21}, "ground_state": {"method": "r²SCAN+rVV10", "program": "dft", "energy_above_hull_meV_per_atom": 3, "magnetic_order": "none"}, "run_times": {"this_property": ["r²SCAN+rVV10 single point with band energies, 2 runs (8 atoms, 48 k-points): 11 s (bands at 31 k-points) and 17 s (bands at 56 k-points) on 4 vCPUs (Intel Xeon).", "r²SCAN+rVV10 single point with band energies, 4 runs (8 atoms, 48 k-points): from 6 s (bands at 91 k-points) to 9 s (bands at 320 k-points) on 16 vCPUs (Intel Xeon), summing to 31 s.", "BoltzTraP2, band interpolation and Boltzmann transport (8 atoms, 5 bands, 381 irreducible k-points): 11 s on 4 vCPUs (AMD EPYC).", "Together these used 11 vCPU-minutes."]}}